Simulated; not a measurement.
{"step": "Mo(N(CH3)2)4(NH2)* + H* → Mo(N(CH3)2)3(NH2)* + HN(CH3)2*", "face": "β-Mo₂N(001)", "about": "Part of a network of reactions for the thermal atomic layer deposition of Mo2N on itself. The slab was cut from the crystal at rev-vdW-DF2's lattice (a = 4.244, c = 7.987 Å), and is 10.3 Å thick, with its lowest 67% of atoms held and Mo and N outermost. In rev-vdW-DF2 it had the lowest surface energy of 12 endings with the film's own formula, of 8 low-index faces that aren't polar, each in its smallest cell. In rev-vdW-DF2's tests of this slab with Cl, CO and an adatom, a finer k-mesh than the energies' moved an energy of adsorption by up to 0.03 eV (1.3%), a wider cell (where the site was the same) by 0.01 eV (0.4%), and more held layers by 0.01 eV (0.6%), where the percentages are of those energies' mean size. In rev-vdW-DF2 3.5% of the bulk crystal's phonon modes are imaginary, down to 125i cm⁻¹, so it may distort, though this slab didn't. By that functional's static energies this ending would take up more N wherever the film is stable, so a lone fragment here binds to a face that would probably be partly covered. Vibrations are taken on a rigid slab, so by the reduced mass the stretch of a bond to one of its N, other than H's, can be a quarter or more too low. The film is taken to be this form of the crystal, though it may grow in another, or be amorphous.", "method": "Plane-wave PAW DFT in our DFT code. rev-vdW-DF2 made the structures and vibrations, from starts that learned potentials proposed, and r²SCAN+rVV10, optB88-vdW and RPBE are single points on those structures. optB88-vdW is close kin to rev-vdW-DF2, so their agreement shows little, and RPBE has no dispersion, so it binds large fragments too weakly. A star marks what is adsorbed. Each fragment is alone in its cell on a clean face, where a film that grows is crowded and rough. Energies are electronic, with no zero-point energy unless they say so. The slab is Mo108N54, with its lowest 108 atoms held, in a cell of 1.62 nm² by 30 Å, with a dipole correction. Its k-mesh is 2×2 shifted for structures and 2×2 shifted for energies, which are extrapolated from a Gaussian smearing of 0.2 eV. Each energy had a search for lower electronic states. rev-vdW-DF2's also tested for a magnet, and the other methods have spin only where it found one. Wavenumbers are with the slab held still, so by the reduced mass the stretch of a bond to one of its atoms is too low, by up to about half where that atom is much the lighter. Reactants and products are each at their lowest found, and apart, from runs that aren't among those timed here. Atoms count as bonded within 1.22 times the sum of their covalent radii plus 0.1 Å, and hollows of different stacking aren't told apart.", "search": "The learned potential PET-MAD began 18 scans and 40 guesses with the bonds half made, and refined the lowest, which it also tried at 24 other places. Another learned potential climbed from 32 copies of the lowest tops. DFT tried 3 of the lowest paths, and a lower one may exist. Moves between sites and conformers are taken to be faster than the step. One calculator jumped between all these structures, which is the likely cause of any warning on its trajectory's energy.", "known_errors": ["Against 15 barriers of small molecules on Ru, Rh, Ir and NiAl, derived from measurements (three are those of functionals that match molecular beams, one of them RPBE), the mean absolute error was 0.41 eV (46% of the mean size) in rev-vdW-DF2, 0.50 (55%) in r²SCAN+rVV10, 0.35 (39%) in optB88-vdW and 0.16 (18%) in RPBE. On average rev-vdW-DF2 put the 7 from the gas 0.56 eV (77%) too low, the 5 splittings on the surface 0.29 eV (31%) too low and the 3 recombinations 0.28 eV (22%) too high. In rev-vdW-DF2, 29 differences between them of over 0.2 eV (0.87 on average) were 58% off, and 86% had the right sign. So rev-vdW-DF2 missed our pass mark (0.2 eV and 25%, with differences under 50% off and 85% right in sign). RPBE met it. Trends between faces are barely tested. No measured case had a halogen, a precursor or a large ligand, or was on Mo or a silicide.", "In all 26 whole reactions that were checked against tabulated enthalpies (of metal halides, carbonyls and RuO₄), all four methods put the way from the gaseous precursor to the film too far uphill, by a mean 1.6 to 1.9 eV a molecule (47% to 57% of the mean size). Their spread doesn't show this error, and how it's shared among the steps is unknown.", "A random 162 steps were searched again on PET-MAD alone, about three times as hard and from another seed. In rev-vdW-DF2 its top was over 0.1 eV lower (about 14% of a typical barrier) in 24, and that much higher in 11. Only 10 of the lower ones were converged saddles that lead to the products, and those were at most 0.5 eV lower.", "As a test of the program alone, VASP made r²SCAN+rVV10 single points on the same structures for 1099 steps of smaller fragments without spin. Its barriers differed from our DFT code's by a mean 0.004 eV (0.6% of their mean size), and by at most 0.03."], "outcome": "The top is a saddle that was converged on DFT's forces, with a negative curvature along its mode. DFT relaxations from its two sides gave the structures before and after it. Those could stop at 0.05 eV/Å, so either may be a shelf and no true minimum.", "top_above_the_reactants_eV": {"rev-vdW-DF2": 1.1, "r²SCAN+rVV10": 1.22, "optB88-vdW": 1.12, "RPBE": 1.03, "range": "0.19 eV, 17% of their mean size (0.12 eV without RPBE)"}, "reaction_energy_eV": {"rev-vdW-DF2": -0.96, "r²SCAN+rVV10": -0.52, "optB88-vdW": -1.02, "RPBE": -1.42, "range": "0.90 eV, 92% of their mean size (0.50 eV without RPBE)", "signs": "agree"}, "rates": {"about": "By transition-state theory, at kT/h over the highest in free energy of the top and the two sides, with no tunnelling, diffusion or count of equivalent paths. Where two fragments meet, a constant is per site, and is to be multiplied by both coverages. The adsorbate's atoms vibrate harmonically on a rigid slab, with imaginary modes and those under 50 cm⁻¹ raised to that, which understates the entropy of what is loosely bound.", "°C": [200, 300, 400], "forward": {"rev-vdW-DF2_zero_point_change_to_the_top_eV": -0.01, "rev-vdW-DF2_prefactor_over_the_top_at_300_°C_per_s": "8.3e+12", "log10_rate_constant_per_s": {"rev-vdW-DF2": [1.2, 3.3, 4.8], "r²SCAN+rVV10": [0.0, 2.3, 3.9], "optB88-vdW": [1.1, 3.2, 4.7], "RPBE": [2.0, 3.9, 5.3], "range": [2.0, 1.6, 1.4], "range_without_RPBE": [1.2, 1.0, 0.9]}}, "backward": {"rev-vdW-DF2_zero_point_change_to_the_top_eV": -0.22, "rev-vdW-DF2_prefactor_over_the_top_at_300_°C_per_s": "4.3e+11", "log10_rate_constant_per_s": {"rev-vdW-DF2": [-8.0, -4.6, -2.1], "r²SCAN+rVV10": [-4.6, -1.7, 0.3], "optB88-vdW": [-8.8, -5.2, -2.7], "RPBE": [-12.2, -8.0, -5.0], "range": [7.6, 6.3, 5.3], "range_without_RPBE": [4.2, 3.5, 3.0]}}}, "in_rev-vdW-DF2": {"apart": {"Mo(N(CH3)2)4(NH2)*": "Mo to 4 Mo; N to 1 Mo (×4)", "H*": "H to 4 Mo", "Mo(N(CH3)2)3(NH2)*": "Mo to 4 Mo; N to 1 Mo (×3)", "HN(CH3)2*": "N to 1 Mo"}, "along_the_path": {"before": {"eV_against_the_top_on_the_structures_mesh": -1.03, "parting_Mo1–N15_Å": 2.5, "forming_N15–H41_Å": 2.75, "bonded": "Mo to 4 Mo; H to 1 Mo; N to 1 Mo (×4); H to 5 Mo"}, "top": {"eV_against_the_top_on_the_structures_mesh": 0.0, "parting_Mo1–N15_Å": 3.54, "forming_N15–H41_Å": 1.46, "bonded": "Mo to 4 Mo; N to 1 Mo (×4); H to 1 Mo (×2)"}, "after": {"eV_against_the_top_on_the_structures_mesh": -0.51, "parting_Mo1–N15_Å": 3.65, "forming_N15–H41_Å": 1.05, "bonded": "Mo to 4 Mo; N to 1 Mo (×4)"}}, "at_the_top": {"bonds_to_the_slab_Å": {"Mo1–Mo(s)": [2.79, 2.85, 3.03, 3.05], "N6–Mo(s)": [2.19], "H12–Mo(s)": [2.16], "N15–Mo(s)": [2.25], "N24–Mo(s)": [2.17], "N38–Mo(s)": [2.13], "H41–Mo(s)": [2.07]}, "own_bonds_Å": {"Mo1–N6": 2.28, "C2–N6": 1.47, "N6–C7": 1.46, "C11–N15": 1.46, "N15–C16": 1.47, "Mo1–N24": 2.16, "C20–N24": 1.47, "N24–C25": 1.47, "Mo1–N33": 2.06, "C29–N33": 1.46, "N33–C34": 1.46, "Mo1–N38": 2.12}, "bader_charge_e": -1.09, "bader_charges_e": {"Mo1": 1.3, "C2": 0.27, "N6": -1.06, "C7": 0.32, "C11": 0.29, "N15": -1.01, "C16": 0.3, "C20": 0.29, "N24": -1.07, "C25": 0.31, "C29": 0.34, "N33": -1.03, "C34": 0.34, "N38": -1.14}, "work_function_eV": {"clean": 4.16, "with_it": 3.29}, "d_band_centre_of_the_bonded_atoms_when_clean_eV": -0.29, "moment_of_the_cell_μB": 0.81, "largest_move_of_a_slab_atom_Å": 0.17, "wavenumbers_cm-1": "1260i 61 71 96 99 110 125 129 138 150 164 171 180 197 204 211 218 227 239 246 249 264 267 276 281 286 304 314 331 332 337 367 371 384 406 452 475 482 496 501 510 529 542 623 734 743 769 882 890 903 931 983 990 998 1016 1029 1042 1054 1055 1065 1079 1089 1093 1096 1100 1108 1114 1123 1168 1178 1178 1196 1345 1352 1358 1369 1374 1377 1385 1392 1399 1401 1406 1415 1420 1424 1428 1432 1435 1437 1438 1445 1449 1454 1478 1495 1517 2675 2692 2781 2813 2835 2840 2846 2852 2870 2872 2880 2880 2887 2910 2920 2921 2921 2949 2995 3053 3063 3102 3103 3126 3333 3401", "structure_Å": "Mo1 0.00 0.00 1.84; C2 3.37 -0.85 2.28; H3 3.28 -1.86 1.82; H4 3.42 -1.07 3.37; H5 4.35 -0.41 2.00; N6 2.28 0.07 1.93; C7 2.67 1.34 2.55; H8 2.86 1.22 3.63; H9 3.62 1.73 2.11; H10 1.88 2.08 2.40; C11 1.01 4.21 2.32; H12 1.95 4.06 1.74; H13 1.25 3.81 3.33; H14 0.83 5.30 2.43; N15 -0.16 3.54 1.75; C16 -1.21 3.53 2.78; H17 -1.38 4.55 3.17; H18 -0.92 2.88 3.62; H19 -2.16 3.18 2.36; C20 0.80 -2.92 2.58; H21 0.60 -4.00 2.43; H22 0.87 -2.74 3.67; H23 1.77 -2.68 2.13; N24 -0.29 -2.13 1.98; C25 -1.51 -2.65 2.62; H26 -1.45 -2.53 3.72; H27 -1.61 -3.73 2.40; H28 -2.41 -2.17 2.24; C29 0.96 -0.21 4.80; H30 1.26 0.58 5.53; H31 0.58 -1.06 5.40; H32 1.86 -0.55 4.27; N33 -0.05 0.28 3.88; C34 -1.25 0.50 4.69; H35 -1.00 1.11 5.58; H36 -1.67 -0.45 5.07; H37 -2.04 1.03 4.14; N38 -2.10 0.29 1.89; H39 -2.69 -0.38 2.39; H40 -2.42 1.22 2.17; H41 -0.56 4.61 0.86; Mo(s) -2.20 0.21 -0.23; Mo(s) 1.95 0.19 -0.24; Mo(s) -0.21 -1.90 -0.18; Mo(s) -0.16 2.32 -0.13; Mo(s) 1.99 4.45 -0.38; Mo(s) -2.24 4.48 -0.35"}}, "notes": ["Whatever has over nine atoms other than H is in a wider cell than the rest. Each energy is taken against its own cell's clean slab."], "doubts": ["Some of these results are doubtful; see the notes after them."], "notes_on_the_results": {"doubts": ["Mo(N(CH3)2)4(NH2)* has a moment in r²SCAN+rVV10 that differs from rev-vdW-DF2's by over 2 μB, so that energy may include the slab's own magnetism.", "The top has a moment in r²SCAN+rVV10 that differs from rev-vdW-DF2's by over 2 μB, so that energy may include the slab's own magnetism."]}, "run_times": ["a search for a fragment's poses with the learned potential PET-MAD (202 atoms): 3,768 s on 16 vCPUs (AMD EPYC).", "a search for a step's saddles with the learned potential PET-MAD (203 atoms): 2,495 s on 16 vCPUs (AMD EPYC).", "a run of our DFT code that needed more memory, 2 runs (203 atoms): 3,336 to 14,888 s each on 16 vCPUs (Intel Xeon).", "rev-vdW-DF2 search for a saddle and its ends in our DFT code, with the learned potential PET-MAD choosing the steps, 2 runs (203 atoms): 2,701 to 4,679 s each on 32 vCPUs (AMD EPYC, Intel Xeon).", "rev-vdW-DF2 relaxation of a slab in our DFT code (162 atoms): 446 s on 16 vCPUs (Intel Xeon).", "rev-vdW-DF2 single point on a slab in our DFT code, with a search for lower electronic states, 3 runs (162 to 203 atoms): 199 to 1,569 s each on 16 vCPUs (AMD EPYC, Intel Xeon).", "r²SCAN+rVV10 single point on a slab in our DFT code, with a search for lower electronic states, 2 runs (162 to 203 atoms): 519 to 2,916 s each on 16 vCPUs (Intel Xeon).", "optB88-vdW single point on a slab in our DFT code, with a search for lower electronic states, 2 runs (162 to 203 atoms): 121 to 606 s each on 16 vCPUs (AMD EPYC, Intel Xeon).", "RPBE single point on a slab in our DFT code, with a search for lower electronic states, 2 runs (162 to 203 atoms): 101 to 872 s each on 16 vCPUs (Intel Xeon).", "searches for saddles and their ends with a learned potential, and not DFT (203 atoms): 28 s on one shared H100.", "rev-vdW-DF2 force constants of an adsorbate by finite differences in our DFT code, 7 runs (203 atoms): 3,729 to 7,181 s each on 16 vCPUs (AMD EPYC, Intel Xeon)."]}